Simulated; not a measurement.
{"step": "Me-amd* + CH3OH* → HMe-amd* + CH3O*", "abbreviations": {"HMe-amd": "N,N'-dimethylacetamidine, C4H10N2", "Me-amd": "N,N'-dimethylacetamidinate, C4H9N2"}, "face": "Ni(111)", "about": "Part of a network of reactions for the thermal atomic layer deposition of Ni on itself. The slab was cut from the crystal at rev-vdW-DF2's lattice (a = 3.497 Å), and is 6.1 Å thick, with its lowest 50% of atoms held. It's a magnet in rev-vdW-DF2, with up to 0.7 μB on an atom, and the learned potentials that proposed its structures take no spin. In rev-vdW-DF2's tests of this slab with Cl, CO and an adatom, a finer k-mesh than the energies' moved an energy of adsorption by up to 0.01 eV (0.8%), a wider cell (where the site was the same) by 0.007 eV (0.4%), and more held layers by 0.01 eV (0.6%), where the percentages are of those energies' mean size. r²SCAN+rVV10 makes the clean slab a stronger magnet than rev-vdW-DF2 does (0.81 μB an atom against 0.65), and can stand apart on it: counted from CH₄ and H₂, it puts a C atom 0.48 eV higher, against at most 0.13 on the pure metals without spin.", "method": "Plane-wave PAW DFT in our DFT code. rev-vdW-DF2 made the structures and vibrations, from starts that learned potentials proposed, and r²SCAN+rVV10, optB88-vdW and RPBE are single points on those structures. optB88-vdW is close kin to rev-vdW-DF2, so their agreement shows little, and RPBE has no dispersion, so it binds large fragments too weakly. A star marks what is adsorbed. Each fragment is alone in its cell on a clean face, where a film that grows is crowded and rough. Energies are electronic, with no zero-point energy unless they say so. The slab is Ni64, with its lowest 32 atoms held, in a cell of 0.85 nm² by 25 Å, with a dipole correction. Its k-mesh is 2×2 shifted for structures and 3×3 shifted for energies, which are extrapolated from a Gaussian smearing of 0.2 eV. Each energy had a search for lower electronic states. rev-vdW-DF2's also tested for a magnet, and the other methods have spin only where it found one. Wavenumbers are with the slab held still, so by the reduced mass the stretch of a bond to one of its atoms is too low, by up to about half where that atom is much the lighter. Reactants and products are each at their lowest found, and apart, from runs that aren't among those timed here. Atoms count as bonded within 1.22 times the sum of their covalent radii plus 0.1 Å, and hollows of different stacking aren't told apart.", "search": "The learned potential PET-MAD began 18 scans and 40 guesses with the bonds half made, and refined the lowest, which it also tried at 24 other places. Another learned potential climbed from 32 copies of the lowest tops. DFT tried 4 of the lowest paths, and a lower one may exist. Moves between sites and conformers are taken to be faster than the step. One calculator jumped between all these structures, which is the likely cause of any warning on its trajectory's energy.", "known_errors": ["Against 15 barriers of small molecules on Ru, Rh, Ir and NiAl, derived from measurements (three are those of functionals that match molecular beams, one of them RPBE), the mean absolute error was 0.41 eV (46% of the mean size) in rev-vdW-DF2, 0.50 (55%) in r²SCAN+rVV10, 0.35 (39%) in optB88-vdW and 0.16 (18%) in RPBE. On average rev-vdW-DF2 put the 7 from the gas 0.56 eV (77%) too low, the 5 splittings on the surface 0.29 eV (31%) too low and the 3 recombinations 0.28 eV (22%) too high. In rev-vdW-DF2, 29 differences between them of over 0.2 eV (0.87 on average) were 58% off, and 86% had the right sign. So rev-vdW-DF2 missed our pass mark (0.2 eV and 25%, with differences under 50% off and 85% right in sign). RPBE met it. Trends between faces are barely tested. No measured case had a halogen, a precursor or a large ligand, or was on Mo or a silicide.", "A random 162 steps were searched again on PET-MAD alone, about three times as hard and from another seed. In rev-vdW-DF2 its top was over 0.1 eV lower (about 14% of a typical barrier) in 24, and that much higher in 11. Only 10 of the lower ones were converged saddles that lead to the products, and those were at most 0.5 eV lower.", "As a test of the program alone, VASP made r²SCAN+rVV10 single points on the same structures for 1099 steps of smaller fragments without spin. Its barriers differed from our DFT code's by a mean 0.004 eV (0.6% of their mean size), and by at most 0.03."], "outcome": "The top is a saddle that was converged on DFT's forces, with a negative curvature along its mode. DFT relaxations from its two sides gave the structures before and after it. Those could stop at 0.05 eV/Å, so either may be a shelf and no true minimum.", "top_above_the_reactants_eV": {"rev-vdW-DF2": 0.2, "r²SCAN+rVV10": 0.36, "optB88-vdW": 0.23, "RPBE": 0.66, "range": "0.46 eV, 127% of their mean size (0.16 eV without RPBE)"}, "reaction_energy_eV": {"rev-vdW-DF2": -0.31, "r²SCAN+rVV10": -0.36, "optB88-vdW": -0.27, "RPBE": 0.16, "range": "0.52 eV, 189% of their mean size (0.09 eV without RPBE)", "signs": "differ, but only by RPBE's"}, "rates": {"about": "By transition-state theory, at kT/h over the highest in free energy of the top and the two sides, with no tunnelling, diffusion or count of equivalent paths. Where two fragments meet, a constant is per site, and is to be multiplied by both coverages. The adsorbate's atoms vibrate harmonically on a rigid slab, with imaginary modes and those under 50 cm⁻¹ raised to that, which understates the entropy of what is loosely bound.", "°C": [200, 300, 400], "forward": {"rev-vdW-DF2_zero_point_change_to_the_top_eV": -0.14, "rev-vdW-DF2_prefactor_over_the_top_at_300_°C_per_s": "7.8e+10", "log10_rate_constant_per_s": {"rev-vdW-DF2": [10.3, 10.4, 10.4], "r²SCAN+rVV10": [8.6, 8.9, 9.2], "optB88-vdW": [10.0, 10.1, 10.2], "RPBE": [5.4, 6.3, 7.0], "range": [4.9, 4.1, 3.4], "range_without_RPBE": [1.7, 1.5, 1.2]}}, "backward": {"rev-vdW-DF2_zero_point_change_to_the_top_eV": -0.17, "rev-vdW-DF2_prefactor_over_the_top_at_300_°C_per_s": "1.4e+13", "log10_rate_constant_per_s": {"rev-vdW-DF2": [9.4, 10.1, 10.6], "r²SCAN+rVV10": [7.1, 8.2, 9.0], "optB88-vdW": [9.5, 10.2, 10.7], "RPBE": [9.5, 10.2, 10.7], "range": [2.4, 2.0, 1.7], "range_without_RPBE": [2.4, 2.0, 1.7]}}}, "in_rev-vdW-DF2": {"apart": {"Me-amd*": "N to 1 Ni; N to 2 Ni", "CH3OH*": "O to 1 Ni", "HMe-amd*": "N to 2 Ni; C to 1 Ni; N to 1 Ni", "CH3O*": "O to 3 Ni"}, "along_the_path": {"before": {"eV_against_the_top_on_the_structures_mesh": -0.09, "parting_O20–H21_Å": 1.02, "forming_N5–H21_Å": 1.68, "bonded": "N to 1 Ni; C to 1 Ni; N to 2 Ni; O to 1 Ni"}, "top": {"eV_against_the_top_on_the_structures_mesh": 0.0, "parting_O20–H21_Å": 1.25, "forming_N5–H21_Å": 1.26, "bonded": "N to 1 Ni; C to 1 Ni; N to 2 Ni; O to 1 Ni"}, "after": {"eV_against_the_top_on_the_structures_mesh": -0.1, "parting_O20–H21_Å": 1.64, "forming_N5–H21_Å": 1.06, "bonded": "N to 1 Ni; C to 1 Ni; N to 2 Ni; O to 1 Ni"}}, "at_the_top": {"bonds_to_the_slab_Å": {"N5–Ni(s)": [2.0], "C6–Ni(s)": [1.98], "N11–Ni(s)": [1.92, 1.97], "O20–Ni(s)": [1.94]}, "own_bonds_Å": {"C1–N5": 1.47, "N5–C6": 1.43, "C6–C7": 1.52, "C6–N11": 1.44, "N11–C12": 1.48, "C16–O20": 1.42, "N5–H21": 1.26, "O20–H21": 1.25}, "bader_charge_e": -0.73, "bader_charges_e": {"C1": 0.3, "N5": -1.02, "C6": 0.56, "C7": 0.02, "N11": -0.98, "C12": 0.3, "C16": 0.49, "O20": -1.07}, "work_function_eV": {"clean": 5.33, "with_it": 3.88}, "d_band_centre_of_the_bonded_atoms_when_clean_eV": -1.46, "moment_of_the_cell_μB": {"clean": 41.45, "with_it": 40.66}, "largest_move_of_a_slab_atom_Å": 0.16, "wavenumbers_cm-1": "923i 59 99 113 125 142 150 167 187 190 211 245 257 269 302 304 319 340 366 485 515 577 628 742 879 980 999 1009 1033 1066 1073 1082 1121 1126 1139 1160 1198 1303 1339 1377 1388 1405 1410 1411 1416 1420 1425 1432 1436 1442 1586 2858 2888 2890 2895 2920 2945 2954 2961 2970 2992 3013 3027", "structure_Å": "C1 0.00 0.00 2.87; H2 -1.06 0.04 2.57; H3 0.41 1.02 2.79; H4 0.06 -0.33 3.93; N5 0.79 -0.88 2.00; C6 0.36 -2.25 1.90; C7 -0.63 -2.76 2.93; H8 -0.85 -3.81 2.72; H9 -1.57 -2.20 2.90; H10 -0.21 -2.68 3.95; N11 1.44 -3.14 1.56; C12 2.21 -3.65 2.72; H13 2.60 -2.80 3.30; H14 3.06 -4.24 2.35; H15 1.59 -4.28 3.36; C16 3.66 0.61 2.99; H17 4.74 0.79 2.87; H18 3.47 0.26 4.02; H19 3.13 1.56 2.82; O20 3.24 -0.40 2.08; H21 2.02 -0.68 2.14; Ni(s) 0.89 -0.23 0.11; Ni(s) -0.36 -2.32 0.05; Ni(s) 2.27 -2.40 -0.01; Ni(s) 0.96 -4.43 0.16; Ni(s) 3.45 -0.19 0.15"}}, "run_times": ["a search for a fragment's poses with the learned potential PET-MAD (79 atoms): 631 s on 16 vCPUs (AMD EPYC).", "a search for a step's saddles with the learned potential PET-MAD (85 atoms): 1,705 s on 16 vCPUs (AMD EPYC).", "rev-vdW-DF2 search for a saddle and its ends in our DFT code, with the learned potential PET-MAD choosing the steps, 2 runs (85 atoms): 594 to 2,283 s each on 16 vCPUs (AMD EPYC, Intel Xeon).", "rev-vdW-DF2 relaxation of a slab in our DFT code (64 atoms): 78 s on 16 vCPUs (AMD EPYC).", "rev-vdW-DF2 single point on a slab in our DFT code, with a search for lower electronic states, 3 runs (64 to 85 atoms): 123 to 318 s each on 16 vCPUs (AMD EPYC).", "r²SCAN+rVV10 single point on a slab in our DFT code, with a search for lower electronic states, 2 runs (64 to 85 atoms): 789 to 859 s each on 16 vCPUs (AMD EPYC, Intel Xeon).", "optB88-vdW single point on a slab in our DFT code, with a search for lower electronic states, 2 runs (64 to 85 atoms): 463 to 489 s each on 16 vCPUs (Intel Xeon).", "RPBE single point on a slab in our DFT code, with a search for lower electronic states, 2 runs (64 to 85 atoms): 187 to 228 s each on 16 vCPUs (AMD EPYC, Intel Xeon).", "searches for saddles and their ends with a learned potential, and not DFT (85 atoms): 22 s on one shared H100.", "rev-vdW-DF2 force constants of an adsorbate by finite differences in our DFT code, 4 runs (85 atoms): 603 to 2,631 s each on 16 vCPUs (AMD EPYC, Intel Xeon)."]}